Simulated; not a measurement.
{"formula": "SrCaZnP2", "space_group": "Cmc2_1", "property": "Seebeck coefficient against doping and temperature", "of": {"carriers": "holes"}, "method": {"name": "Boltzmann equation at a constant relaxation time, on r²SCAN's bands with spin–orbit coupling", "program": "The DFT code and BoltzTraP2 26.3.1", "known_error": "In our tests on 18 doped crystals with gaps under 1 eV in r²SCAN, it missed 76 measured coefficients by 24 μV/K in the median, and nine in ten by under 100. Our checks add no k-points between the lines that a note describes, so a value can occasionally be off by several times what they show, above all where many bands cross near an edge, as in a supercell."}, "notes": ["The undoped values hang on the gap, and the coefficient above all on the assumption that electrons and holes have the same relaxation time. At 300 K they hold only for a perfect crystal, since a real one's defects can outnumber so few carriers.", "Each mass is that of one parabolic band with as many holes and the same conductivity or Seebeck coefficient. Those are of the holes alone, and count the undoped crystal's own among them.", "While one sign of carrier conducts, the coefficient depends on how the relaxation time changes with energy, and not on its length. The second set of values has scattering in proportion to the density of states, which in doped crystals missed measurements by more, nearly always falling short, and sometimes had the wrong sign.", "The highest power factor is sought among the dopings of 10¹⁷ to 10²¹ per cm³ that give the coefficient the carriers' own sign, and leave the Fermi level within 0.5 eV of the gap.", "Doping only moves the Fermi level in the static crystal's bands, which is crude at 10²¹ per cm³. Phonon drag and polarons are left out, and whether the crystal can be so doped or so heated isn't calculated."], "caution": "Some of these results are doubtful; see the notes after them.", "values": {"net_doping_per_cm3": [1e+18, 1e+19, 1e+20, 1e+21], "seebeck_coefficient_microvolt_per_K": {"300 K": [427, 236, 86, 27], "600 K": [494, 331, 155, 56], "900 K": [107, 350, 209, 82]}, "seebeck_coefficient_with_scattering_by_density_of_states_microvolt_per_K": {"300 K": [373, 183, 42, 3], "600 K": [443, 266, 91, 9], "900 K": [133, 287, 134, 17]}, "seebeck_coefficient_by_axis_microvolt_per_K": {"a": {"300 K": [427, 236, 86, 26], "600 K": [508, 332, 158, 53], "900 K": [232, 368, 211, 78]}, "b": {"300 K": [424, 232, 78, 34], "600 K": [499, 313, 129, 83], "900 K": [321, 350, 178, 123]}, "c": {"300 K": [431, 240, 90, 29], "600 K": [405, 338, 164, 62], "900 K": [-258, 244, 220, 88]}}, "conductivity_over_relaxation_time_1e18_per_ohm_m_s": {"300 K": [0.066, 0.64, 5.5, 31], "600 K": [0.059, 0.55, 5.0, 31], "900 K": [0.21, 0.51, 4.4, 29]}, "conductivity_over_relaxation_time_by_axis_1e18_per_ohm_m_s": {"a": {"300 K": [0.15, 1.5, 13, 77], "600 K": [0.13, 1.3, 12, 74], "900 K": [0.41, 1.2, 10, 70]}, "b": {"300 K": [0.024, 0.24, 1.9, 3.3], "600 K": [0.02, 0.19, 1.6, 4.7], "900 K": [0.047, 0.15, 1.2, 5.8]}, "c": {"300 K": [0.022, 0.21, 1.9, 14], "600 K": [0.022, 0.19, 1.8, 13], "900 K": [0.17, 0.21, 1.6, 12]}}, "undoped_seebeck_coefficient_microvolt_per_K": {"300 K": 136, "600 K": 41, "900 K": 8}, "undoped_seebeck_coefficient_with_scattering_by_density_of_states_microvolt_per_K": {"300 K": 608, "600 K": 196, "900 K": 51}, "undoped_seebeck_coefficient_by_axis_microvolt_per_K": {"a": {"300 K": 430, "600 K": 218, "900 K": 148}, "b": {"300 K": 761, "600 K": 403, "900 K": 270}, "c": {"300 K": -715, "600 K": -428, "900 K": -326}}, "undoped_conductivity_over_relaxation_time_1e18_per_ohm_m_s": {"300 K": 2e-05, "600 K": 0.017, "900 K": 0.2}, "undoped_conductivity_over_relaxation_time_by_axis_1e18_per_ohm_m_s": {"a": {"300 K": 3.7e-05, "600 K": 0.032, "900 K": 0.37}, "b": {"300 K": 5e-06, "600 K": 0.004, "900 K": 0.041}, "c": {"300 K": 1.7e-05, "600 K": 0.015, "900 K": 0.19}}, "undoped_carriers_of_each_sign_per_cm3": {"300 K": 170000000000000.0, "600 K": 1.7e+17, "900 K": 2.2e+18}, "fermi_level_below_the_valence_band_top_eV": {"300 K": [-0.06, 0.0, 0.11, 0.39], "600 K": [-0.19, -0.07, 0.09, 0.38], "900 K": [-0.26, -0.16, 0.04, 0.35]}, "conductivity_mass_in_electron_masses": {"300 K": [0.43, 0.44, 0.51, 0.9], "600 K": [0.5, 0.51, 0.57, 0.92], "900 K": [0.59, 0.6, 0.65, 0.96]}, "seebeck_mass_in_electron_masses": {"300 K": [0.6, 0.6, 0.65, 0.89], "600 K": [0.65, 0.65, 0.69, 0.94], "900 K": [0.71, 0.72, 0.75, 0.96]}, "highest_power_factor_over_relaxation_time_1e10_W_per_m_K2_s": {"300 K": 4.5, "600 K": 12, "900 K": 22}, "doping_at_that_power_factor_per_cm3": {"300 K": 4e+19, "600 K": 1e+20, "900 K": 3e+20}, "seebeck_coefficient_at_that_power_factor_microvolt_per_K": {"300 K": 138, "600 K": 134, "900 K": 133}, "gap_of_these_bands_eV": 0.6}, "structure": {"cell": {"a": 4.075, "b": 16.369, "c": 7.348}, "sites": [["Sr", "4a", 0, 0.0315, 0], ["Ca", "4a", 0, 0.2065, 0.33], ["Zn", "4a", 0, 0.3789, 0.1061], ["P", "4a", 0, 0.171, 0.7285], ["P", "4a", 0, 0.4235, 0.7988]], "relaxed_in": "r²SCAN", "starting_structure": "a calculated one, made by putting other elements into a structure from the Materials Project or the Crystallography Open Database and relaxing it with the learned potential PET-OMat"}, "ground_state": {"method": "r²SCAN", "program": "dft", "energy_above_hull_meV_per_atom": 62, "magnetic_order": "none"}, "notes_on_the_results": {"notes": ["The undoped crystal's own electrons and holes change the coefficient by 10 μV/K or more up to 10¹⁸ per cm³ at 600 K and up to 10¹⁹ at 900 K, and the second set's often at heavier doping and lower temperature too. Those values hang on the gap, and on giving electrons and holes the same relaxation time. r²SCAN usually makes a gap too narrow. HSE06 gives these bands a gap of 0.99 eV.", "The bands have a gap of 0.60 eV, against a gap of 0.61 eV without spin–orbit coupling.", "Within 0.3 eV of their top, the valence bands have maxima at Γ (one valley).", "The sums count the calculated bands' states within 1.2 eV of the band edges, with BoltzTraP2's limit on the Fermi function's argument (fd._FD_XMAX) set to 60. For the second set, our script finds the mean squared velocity at each energy in bins of 0.005 meV, on up to eight randomly shifted k-meshes.", "BoltzTraP2 interpolated the bands from 400 k-points that symmetry leaves distinct, and misses further points near the edges by about 1 meV. The crystal's lattice planes lie up to 8.2 Å apart, so each k-point near a band edge was put on a line of 12 across the zone, at right angles to those planes. As a check, the sums were repeated with lines of half as many, and with a Fourier series that is smoother from one line to the next, each time with other random shifts. That changes the given tables of Seebeck coefficients and conductivities by 2% or less, with a coefficient's size taken as at least 86 μV/K and at most 500.", "The values without an axis are for grains of all orientations side by side. It can conduct under 5% as well along b as it does at best, so the coefficient there is of little use, and a few carriers of the other sign can set it.", "The remaining notes are on the crystal's structure and ground state.", "The crystal lies 62 meV per atom above another structure of this formula, one from OQMD in space group Cmc2_1 too but with its atoms arranged differently.", "At its size, the gap in r²SCAN is typically 20 to 40% too narrow, by our tests, and can be under half the real one."]}, "run_times": {"this_property": ["r²SCAN+SOC single point with band energies, 3 runs (10 atoms, 80 k-points): from 38 s (bands at 40 k-points) to 48 s (bands at 112 k-points) on 16 vCPUs (Intel Xeon), summing to 2.2 min.", "r²SCAN+SOC single point with band energies (10 atoms, 80 k-points, bands at 183 k-points): 2.2 min on 16 vCPUs (Intel Xeon).", "BoltzTraP2, band interpolation and Boltzmann transport, 3 runs (10 atoms, 14 bands): from 11 s (300 irreducible k-points) to 12 s (400 irreducible k-points) on 4 vCPUs (Intel Xeon), summing to 34 s.", "BoltzTraP2, band interpolation and search for valleys (10 atoms, 14 bands, 223 irreducible k-points): 2 s on 4 vCPUs (AMD EPYC).", "Together these used 73 vCPU-minutes."]}}